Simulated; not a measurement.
{"formula": "ZrCoSb", "space_group": "F-43m", "property": "relaxed structure and ground state", "method": {"name": "PBE0", "program": "dft", "in_general": "The crystal is relaxed with density functional theory in a plane-wave PAW code, using PBE0, a hybrid functional with a quarter of exact exchange, with spin. DFT starts from a learned potential's guess (PET-MAD or PET-OMat) where that lies near the starting structure, and from the starting structure too where the guess goes far. A few collinear magnetic orders are tried wherever a moment survives, and the relaxation keeps the starting symmetry unless such an order lowers it. All this is at 0 K, for perfectly ordered crystals, without zero-point energy, spin–orbit coupling, a Hubbard U or long-range dispersion forces. Here r²SCAN relaxes each crystal first and searches its magnetic orders. PBE0 then relaxes it again on a coarser k-mesh, and its energy is corrected to the usual mesh by the change that r²SCAN shows between the two. In HSE06, where we tested it, that leaves an error of about 2 meV per atom in an insulator, and up to 20 in a metal. Where both functionals give a crystal no moments and a gap of over 0.15 eV, and r²SCAN shows that the coarser mesh displaces its structure, that is corrected in the same way.", "caveats": ["The hcp Co that was compared keeps the crystal's symmetry. In our tests in HSE06, a state of its d orbitals with lower symmetry lay up to 0.11 eV per atom below that, though still above fcc Co."]}, "notes": ["The hcp Co that was compared keeps the crystal's symmetry. In our tests in HSE06, a state of its d orbitals with lower symmetry lay up to 0.11 eV per atom below that, though still above fcc Co."], "structure": {"cell": {"a": 6.028}, "sites": [["Zr", "4a", 0, 0, 0], ["Co", "4c", 0.25, 0.25, 0.25], ["Sb", "4b", 0.5, 0.5, 0.5]], "relaxed_in": "PBE0", "starting_structure": "a calculated one from the Open Quantum Materials Database", "before_relaxation": {"space_group": "F-43m", "cell": {"a": 6.069}, "sites": [["Zr", "4a", 0, 0, 0], ["Co", "4c", 0.25, 0.25, 0.25], ["Sb", "4b", 0.5, 0.5, 0.5]]}}, "values": {"volume_Å3_per_atom": 18.25, "density_g_per_cm3": 8.25, "formation_energy_eV_per_atom": -0.702, "band_gap_eV": 2.27, "least_direct_gap_eV": 3.25, "magnetic_order": "none"}, "notes_on_the_results": {"notes": ["Relaxed ZrCoSb: space group F-43m, 3 atoms in the primitive cell, 18.25 Å³ per atom, 8.25 g/cm³", "Neighbours: Zr has 4 Co at 2.61 Å and 6 Sb at 3.01 Å. Co has 4 Sb at 2.61 Å and 4 Zr at 2.61 Å. Sb has 4 Co at 2.61 Å and 6 Zr at 3.01 Å.", "Formation energy: −0.702 eV per atom, from hcp Zr (space group P6_3/mmc), ferromagnetic fcc Co (space group Fm-3m; PBE0 puts this form 130 meV per atom lower than hcp Co) and rhombohedral Sb (space group R-3m).", "Magnetism: no moments. No lower state with moments came from a search in r²SCAN, or from a start with high spins in PBE0.", "r²SCAN had relaxed the crystal to 18.59 Å³ per atom.", "Band gap (PBE0): 2.27 eV, indirect, from Γ to X. The least direct gap is 3.25 eV, at a point near k = (0.99, 0.12, 0). On this structure r²SCAN's gap is 1.23 eV, from L to X, and its least direct gap is 1.99 eV. Here k is in the reciprocal axes of the conventional cell."]}, "run_times": {"this_calculation": ["The learned potential PET-OMat, first guess at the structure, which DFT may not use (3 atoms): 7 s on 4 vCPUs (Intel Xeon).", "r²SCAN single point, 4 runs (3 atoms): from 3 s (5×5×5 k-mesh) to 5 s (9×9×9 k-mesh) on 4 vCPUs (Intel Xeon), summing to 17 s.", "r²SCAN relaxation (3 atoms, 6×6×6 k-mesh, 2 steps): 4 s on 4 vCPUs (Intel Xeon).", "PBE0 single point, 2 runs (3 atoms, 5×5×5 k-mesh): 10 s and 17 s (spin-polarised) on 16 vCPUs.", "PBE0 single point (3 atoms, 5×5×5 k-mesh, spin-polarised): 22 s on 16 vCPUs (Intel Xeon).", "PBE0 relaxation (3 atoms, 5×5×5 k-mesh, 4 steps): 17 s on 16 vCPUs (Intel Xeon).", "r²SCAN single point with band energies, 4 runs (3 atoms, 6×6×6 k-mesh): from 3 s (bands at 21 k-points) to 5 s (bands at 19 k-points) on 4 vCPUs, summing to 15 s.", "PBE0 single point with band energies (3 atoms, 7×7×7 k-mesh, bands at 4 k-points): 15 s on 16 vCPUs (AMD EPYC).", "Together these used 24 vCPU-minutes."]}}